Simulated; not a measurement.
{"formula": "Rb2TiI4Cl2", "space_group": "C2/m", "property": "refractive index and optical absorption", "method": {"name": "r²SCAN+rVV10 by independent particles, moved to HSE06's gap, without excitons, local fields, phonons or spin–orbit coupling", "program": "dft", "known_error": "In our tests on 54 crystals with direct gaps over 1.2 eV, it missed the refractive index measured below the gap by 3% on average, while Abbe numbers were about a quarter too high, and absorption near the edge was often only half the measured."}, "notes": ["If p, d or f levels of I form a band edge, spin–orbit coupling mixes them, which can brighten a weak or forbidden transition, though not one that parity forbids, and can shrink the spread between polarisations.", "The onsets share the error of HSE06's gap. We have no test on such crystals, and in our tests on other compounds of early transition metals HSE06 was usually wider than the measured gap, mostly an edge of absorption, by 0.4 to 1.0 eV.", "Coordinates of k are in the reciprocal axes of the conventional cell.", "The remaining notes are on the crystal's structure and ground state.", "The gap of a halide in r²SCAN+rVV10 is typically 25 to 35% too narrow, by our tests."], "caution": "Some of these results are doubtful; see the notes after them.", "structure": {"cell": {"a": 12.638, "b": 7.92, "c": 6.361, "beta": 98.15}, "sites": [["Rb", "4i", 0.3425, 0, 0.7012], ["Ti", "2a", 0, 0, 0], ["I", "8j", 0.1019, 0.2482, 0.7942], ["Cl", "4i", 0.1412, 0, 0.2736]], "relaxed_in": "r²SCAN+rVV10", "starting_structure": "a calculated one from the Alexandria database"}, "values": {"refractive_index_at_long_wavelengths": 2.23, "electronic_permittivity": 4.96, "refractive_index_at_589_nm": 3.22, "refractive_index_at_589_nm_by_polarisation": {"at 46° from a": 2.42, "at 38° from c": 2.86, "along b": 4.37}, "birefringence_at_long_wavelengths": 0.23, "birefringence_at_589_nm": 1.946, "abbe_number": null, "onset_of_direct_absorption_at_1_per_μm_eV": 2.01, "onset_above_band_gap_eV": 0.09, "onset_of_direct_absorption_at_10_per_μm_eV": 2.12, "direct_absorption_at_589_nm_per_μm": 6.4, "efficiency_of_an_ideal_solar_cell_0.5_μm_thick_by_direct_absorption_percent": 21.5}, "ground_state": {"method": "r²SCAN+rVV10", "program": "dft", "energy_above_hull_meV_per_atom": 26, "magnetic_order": "none"}, "notes_on_the_results": {"notes": ["Every transition is moved up by 0.77 eV, which makes the least direct gap 1.97 eV, as in HSE06. The band gap in HSE06 is 1.91 eV, and without phonons nothing is absorbed between the two.", "The transition across r²SCAN+rVV10's least direct gap, at a point near k = (0.1, 0, −0.41), is forbidden or nearly so: its Kane energy 2|p|²/m is under 0.01 eV. No transition at that point up to 3.0 eV higher has a mean Kane energy of 1 eV.", "Some polarisation reaches 1 per μm at 1.98 eV, and at 2.25 eV all of them do, a spread of 0.27 eV. The first polarisation lies along b and the last at 44° from a, 90° apart.", "Up to 9 eV, the mean ε₂, smoothed by 0.1 eV, has peaks of 5.4 at 2.7 eV, 4.0 at 3.8 eV, 2.1 at 5.1 eV and 4.7 at 8.3 eV.", "Light of 589 nm lies above the direct gap, so the index there is the real part of a complex one, which we haven't tested and which can change fast with the wavelength. The mean index rises by 0.0370 from 656 to 486 nm, for an Abbe number of 60.3, which doesn't count, since the crystal absorbs at or near those wavelengths.", "The mean indices, the absorption, its onsets and the efficiency are from n and k averaged over the three principal polarisations, whose permittivities are the eigenvalues of the complex tensor. The electronic permittivity is the mean of those eigenvalues in the static limit, and so needn't be the mean index squared. At 589 nm the three polarisations have indices of 2.42, 2.86 and 4.37, and coefficients 4πk/λ of 0.02, 1.0 and 18 per μm. The onsets that are given for single polarisations are for linear ones, which needn't be these. Where the polarisations differ much, a real film or powder can be far from their mean, depending on its grains' size and orientation.", "Sunlight (AM1.5G) offers 16.7 mA/cm² above the band gap of 1.91 eV, of which a film 500 nm thick on a mirror, with no reflection at its front, absorbs 14.5 by direct transitions. With only the radiative loss of a perfect absorber with that gap, a film's efficiency would be 21.5%.", "Spin–orbit coupling, which is left out, narrows the least direct gap by 0.15 eV, and may move the onsets by as much."]}, "run_times": {"this_property": ["HSE06 single point with band energies (9 atoms, 50 k-points, bands at 5 k-points): 35 s on 16 vCPUs (Intel Xeon).", "r²SCAN+rVV10 single point with independent-particle optics (9 atoms, 60 k-points, 116 bands, k·p interpolation between the k-points): 92 s on 4 vCPUs (Intel Xeon).", "r²SCAN+rVV10 single point with independent-particle optics (9 atoms, 60 k-points, 1 k-point for the optics, 21 empty bands): 54 s on 4 vCPUs (Intel Xeon).", "Together these used 19 vCPU-minutes."]}}